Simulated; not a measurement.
{"formula": "Li5BrO6", "space_group": "C2/m", "property": "relaxed structure and formation energy", "method": {"name": "r²SCAN", "program": "dft", "known_error": "On oxides and halides in our tests, it missed measured formation enthalpies by 0.07 eV per atom and volumes by 1% on average. Its competing phases and elements may have used any of our builds. Put on one zero, their energies agreed within 0.13 meV per atom in nine of ten, but about one magnetic run in fifty ended in another state."}, "notes": ["A learned potential took the relaxation's first steps, and DFT finished it. No distortion of lower symmetry was looked for, except any that an order of spins or orbitals brings, so the crystal may be unstable against one.", "The hull is built from a list of measured and predicted phases of these elements, in the same method. Most of those were relaxed by a learned potential and then loosely by DFT, which in a few left the potential's cell as it was.", "A label such as Li1 counts that element's sites, in the structure's order.", "The formation energy is relative to bcc Li, solid Br₂ and O₂ molecules.", "Our list of phases has no other structure of this formula, so none was compared.", "The gap in r²SCAN is typically 20 to 30% too narrow, by our tests."], "values": {"formation_energy_eV_per_atom": -1.322, "energy_above_hull_meV_per_atom": 0, "cohesive_energy_eV_per_atom": 3.51, "band_gap_eV": 2.07, "gap_is_direct": false, "least_direct_gap_eV": 2.34, "density_g_per_cm3": 3.46, "volume_Å3_per_atom": 8.41, "magnetic_order": "none", "dimensions_of_bonding": 3, "is_polar": false, "nearest_neighbours_Å": {"Br–O": 1.78, "Li–O": 2.01}, "neighbours": {"Li1": "6 O (4 at 2.01 and 2 at 2.34 Å) [LiO₆ octahedron, uneven bonds, angles 78 to 102°]", "Li2": "6 O (2 at 2.01, 2 at 2.03 and 2 at 2.28 Å) [LiO₆ octahedron, uneven bonds, angles 77 to 98°]", "Li3": "6 O (2 at 2.04, 2 at 2.06 and 2 at 2.11 Å) [LiO₆ octahedron, angles 75 to 98°]", "Br": "6 O (2 at 1.78 and 4 at 1.80 Å) [BrO₆ octahedron]", "O1": "1 Br at 1.78 Å and 5 Li (2 at 2.01, 2 at 2.04 and 1 at 2.34 Å)", "O2": "1 Br at 1.80 Å and 5 Li at 2.01 to 2.28 Å"}, "shortest_distances_of_other_pairs_Å": {"Li–Li": 2.77}, "lowest_mixture_of_other_formulas": [{"formula": "Li2O2", "space_group": "P6_3/mmc", "share_of_atoms": 0.667, "formation_energy_eV_per_atom": -1.528, "structure_is_from": "the Materials Project"}, {"formula": "O2", "space_group": "C2/m", "share_of_atoms": 0.167, "formation_energy_eV_per_atom": -0.028, "structure_is_from": "the Materials Project"}, {"formula": "LiBr", "space_group": "P6_3mc", "share_of_atoms": 0.167, "formation_energy_eV_per_atom": -1.743, "structure_is_from": "the Materials Project"}], "energy_above_that_mixture_meV_per_atom": -8}, "structure": {"cell": {"a": 5.034, "b": 8.633, "c": 4.971, "beta": 110.81}, "sites": [["Li", "2a", 0, 0, 0], ["Li", "4g", 0, 0.3396, 0], ["Li", "4h", 0, 0.1671, 0.5], ["Br", "2d", 0, 0.5, 0.5], ["O", "4i", 0.2816, 0, 0.7133], ["O", "8j", 0.2209, 0.3534, 0.7302]], "relaxed_in": "r²SCAN", "before_relaxation": {"source": "a guess, made by putting other elements into another crystal's structure, and relaxing or resizing it with learned potentials", "space_group": "C2/m", "cell": {"a": 5.039, "b": 8.643, "c": 4.975, "beta": 110.85}, "sites": [["Li", "2a", 0, 0, 0], ["Li", "4g", 0, 0.3383, 0], ["Li", "4h", 0, 0.167, 0.5], ["Br", "2d", 0, 0.5, 0.5], ["O", "4i", 0.2821, 0, 0.7127], ["O", "8j", 0.2198, 0.3537, 0.7288]]}}, "notes_on_the_results": {"notes": ["Through their 6 O, Li1 and Li2 each share edges with 10 Li and 2 Br, and corners with 4 Li (Li–O–Li 164 to 169°) and 2 Br. Through its 6 O, Li3 shares edges with 9 Li and 3 Br, and corners with 6 Li (Li–O–Li 164 to 169°). Through its 6 O, Br shares edges with 12 Li, and corners with 6 Li.", "The LiBr in the mixture lies 7 meV per atom below its usual form, which is in space group Fm-3m (COD 9008664).", "The relaxed crystal is itself among the listed phases, one built by analogy with a form of Na₅IO₆.", "No moments survive from a start with parallel spins.", "The band gap is indirect, from the zone-boundary point k = (0, 1, 0) to Γ. The least direct gap lies at Γ. Here k is in the reciprocal axes of the conventional cell."]}, "run_times": {"relaxation_and_ground_state": ["The learned potential PET-MAD, first guess at the structure, which DFT may not use (12 atoms): 16 s on 4 vCPUs (Intel Xeon).", "r²SCAN single point, 2 runs (12 atoms): 5 s (100 k-points, spin-polarised) and 7 s (448 k-points) on 4 vCPUs (AMD EPYC).", "r²SCAN relaxation (12 atoms, 100 k-points, 6 steps): 6 s on 4 vCPUs (AMD EPYC).", "r²SCAN single point with band energies (12 atoms, 100 k-points, bands at 193 k-points): 5 s on 16 vCPUs (AMD EPYC).", "r²SCAN single point with band energies (12 atoms, 100 k-points, bands at 32 k-points): 4 s on 4 vCPUs (AMD EPYC).", "Together these used 3.9 vCPU-minutes."]}}